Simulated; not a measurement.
{"material": "amorphous SiO₂/largely crystalline HfO₂ with an oxide layer of 75% Lu and 25% Sc", "family": "dipole layers between amorphous silica and largely crystalline hafnia", "design": {"dopant": "Sc", "codopant": "Lu", "share": 75}, "added_cations_1e14_per_cm2": {"Lu": 5.44, "Sc": 1.81}, "method": "Learned potentials made this structure. NEP89 quenched the two films, and PET-MAD relaxed them, and then, with every mass set to 25 u, melted the middle of the stack at 5000 K, held it at 3200 K for 4.5 ps, cooled it to 1400 K in 9 ps and then to 100 K, and relaxed it. r²SCAN at 500 eV (PAW, Γ point, dipole correction) then relaxed it for up to 12 steps, towards 0.12 eV/Å. Atoms tagged 0 stayed where the potentials put them, and those tagged 2 moved as one body. The undoped stacks' and crystalline oxides' values were calculated beforehand in the DFT code, with the same PAW files. A threshold shift is the vacuum step of a blank, which is the same stack with a layer of HfO₂, less this stack's.", "check_against_measurements": "This method missed its check: for six elements, differences between mean shifts were 0.32 V off, where 0.25 was allowed and predicting no change gives 0.44. That supports a large change's direction, and not its size. The other quantities are unchecked. No measured shift was compared for Lu. Measured with Sc alone, in other stacks: −0.05 V for a whole film of its oxide, with fixed charge taken out (Adachi et al., ECS Transactions 11(4), 157, 2007).", "limits": "There is no silicon channel, gate metal or fixed charge, and the layer was put at the interface by hand. The potentials have no explicit long-range electrostatics. PET-MAD's energies favour large dipoles more than r²SCAN's do, so it probably exaggerates differences between layers. The slab's free faces can set its gap. The melt's height is fixed by an assumed volume for each oxide, which the added thickness mostly repeats.", "note": "This is one small glass. Its step scatters from glass to glass by 0.6 to 1.2 V, depending on the layer, so only the mean of many is a prediction. A state's shares are as the DFT code divides it among the atoms, and another division would give other shares.", "zero_of_the_shifts": "The blank only adds HfO₂ to HfO₂, which should shift nothing, yet its vacuum step lies 0.26 ± 0.05 V from that of the stack with no layer, for an unknown cause. So the zero of these shifts is unsure by about that much, and those from the blank were mostly more negative than the measured ones. This layer's mean shift is negative from the blank and positive from the stack with no layer, so the calculation doesn't show which way it moves a threshold.", "threshold_shift_of_all_cells_V": {"mean": -0.256, "standard_error": 0.078, "cells": 124, "mean_from_the_stack_with_no_layer": 0.012}, "r2SCAN": {"vacuum_step_hafnia_less_silica_eV": -1.218, "slab_gap_eV": 4.346, "highest_filled_state_shares": {"O": 0.9, "Si": 0.0, "Hf": 0.04, "Lu": 0.06, "Sc": 0.01}, "lowest_empty_state_shares": {"O": 0.4, "Si": 0.0, "Hf": 0.6, "Lu": 0.0, "Sc": 0.0}, "threshold_shift_V": -0.165, "largest_force_left_eV_per_angstrom": 0.091, "dopants": {"Lu": {"effective_coordination_number": 5.28, "oxygen_bond_angstrom": 2.209, "share_of_its_oxygens_on_Si": 0.52, "share_of_its_oxygens_on_Hf": 0.52}, "Sc": {"effective_coordination_number": 5.31, "oxygen_bond_angstrom": 2.112, "share_of_its_oxygens_on_Si": 0.11, "share_of_its_oxygens_on_Hf": 0.89}}, "Si_O_Si_bridges": 42, "oxygens_on_one_Si": 12, "O_O_bonds": 0}, "structure_from_the_learned_potentials": {"cell_angstrom": [10.5, 10.5, 29.0], "elements": "O O O O O O O O Si O Si O O O Si O Si O O Si O Si O O Si Si Si O O O Si O O O Si O Si O O O Si O O O O O O O O Si Si Si Si O Si O O O O Si O O Si O Si O Si O O O Si Si Hf O O Hf Hf O O O O Hf O O O O O Hf O Hf O O O O Hf O O Hf O Hf O Hf O O O O O O Hf O O O O Hf Hf Hf O Hf O O Hf O O O Hf O Hf O O O Hf Hf O O Hf O Hf O O O Hf O Hf O O Lu Lu O O O Lu O O Lu O O O Sc Lu O O Lu Sc O", "tags": "00101010110110110010100000011110010101010110100010100010111100111010101121212222121221211112112121121212221122221211212211212212212211211112121111111111111111111111", "positions_angstrom": [[5.346, 7.885, 5.586], [6.791, 5.822, 5.987], [9.251, 9.593, 12.694], [0.037, 2.566, 6.802], [5.753, 4.862, 12.324], [3.437, 4.273, 8.221], [8.419, 4.832, 12.082], [1.665, 0.792, 5.834], [3.643, 7.132, 11.518], [5.951, 0.534, 10.178], [1.586, 2.216, 6.596], [7.23, 5.156, 9.914], [0.227, 9.131, 10.657], [2.336, 8.826, 7.332], [7.177, 10.244, 9.442], [1.791, 3.03, 10.239], [7.77, 0.373, 6.434], [4.191, 5.452, 5.962], [4.52, 7.309, 12.9], [1.474, 7.513, 7.809], [4.832, 1.915, 12.277], [8.383, 5.905, 6.256], [7.542, 0.557, 8.03], [5.347, 9.317, 7.782], [9.937, 8.491, 6.046], [5.214, 8.133, 8.897], [2.143, 9.734, 5.971], [0.135, 3.805, 12.16], [3.281, 5.602, 11.28], [4.293, 7.9, 10.192], [9.757, 10.254, 11.311], [5.153, 6.782, 7.982], [8.458, 3.424, 8.121], [2.135, 2.393, 12.785], [2.932, 2.97, 9.036], [1.284, 2.476, 18.235], [5.375, 6.476, 6.384], [6.75, 8.483, 13.314], [8.534, 5.994, 7.881], [2.25, 7.952, 11.822], [9.028, 3.075, 6.623], [3.885, 1.071, 15.92], [9.872, 4.743, 9.845], [8.937, 9.77, 6.135], [0.031, 6.559, 11.536], [9.098, 7.178, 5.509], [3.725, 9.862, 5.53], [1.899, 6.135, 7.029], [8.517, 10.469, 10.316], [8.52, 4.809, 8.991], [5.294, 8.231, 14.015], [2.922, 4.879, 6.79], [5.168, 9.394, 6.154], [10.449, 7.977, 7.5], [8.028, 9.434, 13.778], [0.84, 8.941, 5.267], [6.717, 8.656, 9.51], [0.075, 1.185, 11.446], [8.663, 8.632, 15.058], [1.058, 2.479, 11.632], [6.382, 10.398, 5.721], [2.355, 1.893, 7.982], [0.976, 7.724, 10.854], [4.297, 2.557, 9.841], [7.036, 2.94, 15.808], [8.192, 1.866, 5.926], [5.478, 1.934, 10.799], [2.261, 3.598, 5.998], [1.525, 7.244, 9.396], [8.988, 4.465, 5.771], [9.932, 5.077, 11.41], [6.943, 4.447, 11.356], [4.114, 2.532, 23.308], [9.879, 9.154, 18.465], [2.825, 4.286, 23.678], [8.272, 6.025, 19.436], [1.449, 4.284, 22.208], [0.327, 9.535, 21.912], [8.107, 6.028, 21.718], [8.101, 9.529, 21.717], [1.937, 9.495, 18.154], [4.111, 9.532, 23.309], [1.544, 4.227, 20.054], [5.58, 6.033, 21.91], [5.265, 7.782, 23.729], [10.273, 5.762, 14.433], [2.853, 9.533, 21.726], [5.415, 4.092, 18.409], [6.656, 3.168, 14.22], [0.542, 0.496, 18.279], [6.897, 4.422, 19.963], [8.071, 7.781, 23.67], [6.5, 2.358, 18.4], [7.759, 6.642, 17.537], [1.448, 7.785, 22.21], [10.167, 6.403, 19.329], [2.82, 0.783, 23.68], [3.281, 9.505, 19.658], [4.467, 7.921, 19.697], [4.117, 6.032, 23.306], [6.413, 1.472, 16.1], [6.7, 4.284, 22.203], [6.084, 4.145, 16.456], [0.012, 7.785, 23.733], [5.267, 4.283, 23.731], [2.823, 7.786, 23.681], [7.04, 0.747, 20.219], [4.098, 4.215, 19.958], [9.36, 9.532, 23.301], [2.857, 6.036, 21.725], [0.329, 2.535, 21.912], [5.576, 9.535, 21.913], [5.469, 7.328, 15.387], [9.361, 2.534, 23.302], [5.226, 0.814, 17.602], [0.861, 7.686, 18.137], [5.263, 0.784, 23.733], [2.837, 2.553, 19.635], [8.07, 0.785, 23.666], [0.01, 0.784, 23.73], [8.871, 6.792, 15.722], [6.771, 9.828, 17.995], [8.072, 4.286, 23.679], [4.445, 9.551, 14.394], [6.693, 0.784, 22.201], [8.103, 2.542, 21.718], [8.085, 9.691, 19.455], [0.332, 6.036, 21.917], [0.014, 4.282, 23.732], [1.63, 0.735, 20.066], [1.446, 0.784, 22.208], [9.361, 6.032, 23.304], [1.261, 4.064, 16.323], [2.14, 5.982, 18.13], [6.695, 7.784, 22.2], [7.296, 7.804, 19.922], [3.385, 6.172, 19.681], [4.308, 9.45, 17.485], [1.878, 7.786, 20.036], [2.855, 2.53, 21.726], [0.548, 4.565, 18.239], [5.577, 2.535, 21.912], [8.03, 2.516, 19.613], [9.25, 1.057, 19.003], [3.883, 2.804, 17.812], [5.446, 1.029, 14.156], [9.051, 4.067, 14.142], [4.861, 5.974, 18.167], [1.269, 0.659, 16.371], [9.189, 4.047, 18.872], [5.802, 7.835, 17.702], [6.804, 2.887, 10.911], [1.846, 7.909, 16.136], [5.615, 5.25, 14.564], [7.721, 5.619, 14.7], [10.438, 6.263, 16.912], [4.164, 0.833, 19.448], [2.335, 2.384, 16.362], [1.692, 5.885, 15.338], [7.386, 0.373, 13.934], [3.46, 4.786, 14.378], [3.631, 3.907, 12.448], [2.829, 9.672, 16.086], [8.615, 3.131, 15.983]]}, "structure_after_r2SCAN": {"cell_angstrom": [10.5, 10.5, 29.0], "elements": "O O O O O O O O Si O Si O O O Si O Si O O Si O Si O O Si Si Si O O O Si O O O Si O Si O O O Si O O O O O O O O Si Si Si Si O Si O O O O Si O O Si O Si O Si O O O Si Si Hf O O Hf Hf O O O O Hf O O O O O Hf O Hf O O O O Hf O O Hf O Hf O Hf O O O O O O Hf O O O O Hf Hf Hf O Hf O O Hf O O O Hf O Hf O O O Hf Hf O O Hf O Hf O O O Hf O Hf O O Lu Lu O O O Lu O O Lu O O O Sc Lu O O Lu Sc O", "tags": "00101010110110110010100000011110010101010110100010100010111100111010101121212222121221211112112121121212221122221211212211212212212211211112121111111111111111111111", "positions_angstrom": [[5.346, 7.885, 5.586], [6.791, 5.822, 5.987], [9.53, 9.518, 12.572], [0.037, 2.566, 6.802], [5.896, 4.927, 12.36], [3.437, 4.273, 8.221], [8.547, 4.898, 12.044], [1.665, 0.792, 5.834], [3.702, 7.226, 11.564], [6.011, 0.569, 10.202], [1.586, 2.216, 6.596], [7.267, 5.2, 9.93], [0.402, 9.262, 10.483], [2.336, 8.826, 7.332], [7.213, 10.251, 9.453], [1.793, 3.085, 10.192], [7.77, 0.373, 6.434], [4.191, 5.452, 5.962], [4.631, 7.505, 12.888], [1.474, 7.513, 7.809], [4.968, 2.025, 12.294], [8.383, 5.905, 6.256], [7.542, 0.557, 8.03], [5.347, 9.317, 7.782], [9.937, 8.491, 6.046], [5.214, 8.133, 8.897], [2.143, 9.734, 5.971], [0.273, 3.946, 12.088], [3.354, 5.677, 11.443], [4.3, 7.925, 10.19], [9.892, 10.31, 11.212], [5.153, 6.782, 7.982], [8.458, 3.424, 8.121], [2.211, 2.496, 12.755], [2.932, 2.97, 9.036], [1.954, 2.786, 18.191], [5.375, 6.476, 6.384], [7.026, 8.489, 13.219], [8.534, 5.994, 7.881], [2.29, 8.022, 11.815], [9.028, 3.075, 6.623], [4.482, 1.364, 15.852], [9.921, 4.777, 9.772], [8.937, 9.77, 6.135], [0.046, 6.68, 11.443], [9.098, 7.178, 5.509], [3.725, 9.862, 5.53], [1.899, 6.135, 7.029], [8.58, 10.466, 10.297], [8.52, 4.809, 8.991], [5.566, 8.354, 13.942], [2.922, 4.879, 6.79], [5.168, 9.394, 6.154], [10.449, 7.977, 7.5], [8.305, 9.457, 13.65], [0.84, 8.941, 5.267], [6.72, 8.672, 9.514], [0.133, 1.279, 11.413], [8.943, 8.785, 14.997], [1.131, 2.562, 11.603], [6.382, 10.398, 5.721], [2.355, 1.893, 7.982], [1.048, 7.82, 10.8], [4.307, 2.553, 9.848], [7.594, 3.078, 15.725], [8.192, 1.866, 5.926], [5.538, 1.986, 10.779], [2.261, 3.598, 5.998], [1.595, 7.238, 9.384], [8.988, 4.465, 5.771], [10.017, 5.177, 11.31], [7.06, 4.48, 11.378], [4.841, 2.828, 23.219], [10.508, 9.459, 18.363], [3.552, 4.581, 23.589], [8.922, 6.311, 19.38], [2.175, 4.58, 22.119], [1.053, 9.83, 21.822], [8.833, 6.323, 21.628], [8.827, 9.825, 21.628], [2.562, 9.801, 18.053], [4.837, 9.828, 23.219], [2.264, 4.574, 19.969], [6.306, 6.329, 21.821], [5.991, 8.078, 23.64], [10.743, 5.984, 14.378], [3.579, 9.828, 21.636], [6.079, 4.353, 18.348], [7.199, 3.308, 14.135], [1.193, 0.818, 18.194], [7.562, 4.695, 19.884], [8.797, 8.077, 23.58], [7.174, 2.62, 18.281], [8.311, 6.87, 17.486], [2.174, 8.081, 22.121], [10.812, 6.696, 19.255], [3.546, 1.078, 23.59], [3.922, 9.771, 19.549], [5.104, 8.176, 19.553], [4.843, 6.328, 23.217], [7.05, 1.583, 15.995], [7.426, 4.579, 22.114], [6.614, 4.264, 16.354], [0.738, 8.081, 23.644], [5.993, 4.578, 23.641], [3.549, 8.081, 23.592], [7.711, 1.04, 20.127], [4.784, 4.483, 19.888], [10.086, 9.828, 23.212], [3.583, 6.332, 21.635], [1.055, 2.83, 21.823], [6.302, 9.83, 21.824], [5.748, 7.442, 15.3], [10.088, 2.829, 23.212], [5.862, 1.055, 17.533], [1.464, 7.998, 18.044], [5.989, 1.079, 23.643], [3.516, 2.83, 19.548], [8.796, 1.081, 23.576], [0.736, 1.079, 23.64], [9.37, 6.988, 15.662], [7.374, 10.06, 17.951], [8.799, 4.581, 23.589], [4.854, 9.753, 14.326], [7.419, 1.08, 22.111], [8.83, 2.837, 21.628], [8.736, 9.97, 19.363], [1.058, 6.331, 21.828], [0.74, 4.577, 23.642], [2.306, 1.017, 19.98], [2.172, 1.08, 22.119], [10.087, 6.327, 23.214], [1.743, 4.343, 16.291], [2.758, 6.292, 17.99], [7.422, 8.08, 22.11], [7.975, 8.092, 19.877], [4.0, 6.414, 19.559], [4.912, 9.73, 17.373], [2.536, 8.08, 19.938], [3.581, 2.826, 21.637], [1.176, 4.869, 18.195], [6.303, 2.83, 21.823], [8.686, 2.795, 19.517], [9.904, 1.348, 18.914], [4.535, 3.081, 17.746], [5.884, 1.238, 14.104], [9.495, 4.285, 14.073], [5.463, 6.202, 18.051], [1.883, 1.017, 16.293], [9.834, 4.343, 18.805], [6.36, 8.086, 17.596], [6.87, 2.941, 10.88], [2.358, 8.23, 16.042], [6.045, 5.352, 14.549], [8.161, 5.826, 14.692], [11.001, 6.576, 16.836], [4.827, 1.1, 19.374], [2.973, 2.759, 16.275], [2.162, 6.163, 15.312], [7.703, 0.417, 13.693], [3.876, 4.699, 14.522], [3.789, 3.961, 12.543], [3.365, 9.99, 16.0], [9.163, 3.323, 15.898]]}, "run_times": ["melt and quench of 2 cells with the learned potential PET-MAD, 64 runs (164 atoms): 2,024 to 5,140 s each on 4 vCPUs (AMD EPYC, Intel Xeon).", "r²SCAN relaxation, 128 runs (164 atoms): 130 to 1,020 s each on 16 vCPUs (AMD EPYC, Intel Xeon).", "HSE06 single point, 4 runs (164 atoms): 425 to 596 s each on 16 vCPUs (AMD EPYC)."]}